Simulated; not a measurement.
{"formula": "La5Rh2O12", "space_group": "C2/m", "property": "refractive index and optical absorption", "method": {"name": "r²SCAN by independent particles, moved to HSE06's gap, without excitons, local fields, phonons or spin–orbit coupling", "program": "dft", "known_error": "We have no test on magnets, and in our tests on 54 other crystals with direct gaps over 1.2 eV, it missed the refractive index measured below the gap by 3% on average."}, "notes": ["The onsets share the error of HSE06's gap. In our one test on a magnet of a 4d or 5d metal HSE06's gap was about 2 eV wider than the measured one, and in 44 magnetic insulators of 3d metals it missed by 0.7 eV on average.", "The remaining notes are on the crystal's structure and ground state.", "r²SCAN can choose the wrong magnetic order, or give one to a crystal that really has none."], "caution": "Some of these results are doubtful; see the notes after them.", "values": {"refractive_index_at_long_wavelengths": 2.76, "electronic_permittivity": 7.63, "refractive_index_at_589_nm": 2.5, "refractive_index_at_589_nm_by_polarisation": {"nearly perpendicular to the ac plane": 1.9, "at 4° from c": 2.41, "nearly perpendicular to the bc plane": 3.06}, "birefringence_at_long_wavelengths": 0.951, "birefringence_at_589_nm": 1.157, "abbe_number": null, "onset_of_direct_absorption_at_1_per_μm_eV": 0.73, "onset_above_band_gap_eV": 0.06, "onset_of_direct_absorption_at_10_per_μm_eV": 0.8, "direct_absorption_at_589_nm_per_μm": 14, "efficiency_of_an_ideal_solar_cell_0.5_μm_thick_by_direct_absorption_percent": 19.5}, "structure": {"cell": {"a": 12.885, "b": 6.112, "c": 7.705, "beta": 107.15}, "sites": [["La", "2a", 0, 0, 0], ["La", "4i", 0.3083, 0, 0.1437], ["La", "4i", 0.3067, 0, 0.6647], ["Rh", "4h", 0, 0.2453, 0.5], ["O", "4i", 0.0004, 0, 0.6668], ["O", "4i", 0.4989, 0, 0.6691], ["O", "8j", 0.1542, 0.2481, 0.0783], ["O", "8j", 0.1581, 0.2617, 0.5783]], "relaxed_in": "r²SCAN", "starting_structure": "a calculated one from the Alexandria database"}, "ground_state": {"method": "r²SCAN", "program": "dft", "energy_above_hull_meV_per_atom": 0, "magnetic_order": "antiferromagnetic"}, "notes_on_the_results": {"notes": ["Every transition is moved up by 0.43 eV, which makes the least direct gap 0.72 eV, as in HSE06. The band gap in HSE06 is 0.67 eV, and without phonons nothing is absorbed between the two.", "The transition across r²SCAN's least direct gap is weak: its Kane energy 2|p|²/m is 0.01 eV, as a mean over polarisations. No transition at that point up to 3.0 eV higher has a mean Kane energy of 1 eV. But absorption is strong just above that gap, so the transition across the least direct gap doesn't describe the edge.", "Some polarisation reaches 1 per μm at 0.72 eV, and at 0.84 eV all of them do, a spread of 0.13 eV. The first polarisation lies at 29° from b and the last perpendicular to the ab plane, 76° apart.", "Up to 8 eV, the mean ε₂, smoothed by 0.1 eV, has 5 peaks, of which the lowest in energy and the most prominent are 7.5 at 0.9 eV, 2.8 at 1.6 eV, 3.6 at 2.2 eV and 6.5 at 6.7 eV.", "Light of 589 nm lies above the direct gap, so the index there is the real part of a complex one, which we haven't tested and which can change fast with the wavelength. The mean index doesn't rise from 656 nm to 486, where it is 2.71 and 2.01, so it has no Abbe number.", "Sunlight (AM1.5G) offers 61.1 mA/cm² above the band gap of 0.67 eV, of which a film 500 nm thick on a mirror, with no reflection at its front, absorbs 54.1. With only the radiative loss of a perfect absorber with that gap, a film's efficiency would be 19.5%. That is as uncertain as the absorption near the edge.", "The shift exceeds the gap that it corrects, so the strength of the absorption near the edge is uncertain. Where that absorption is strong, the index is uncertain too, even at long wavelengths. In a magnet one shift for all transitions is crude, and those within an ion's own shell, which colour many such crystals, are missing. r²SCAN misplaces the f levels of La, so the transitions from or to them are unreliable.", "HSE06 can hold up moments and open a false gap in a compound of a 4d or 5d metal that is really a metal, as many ruthenates and molybdates are.", "The remaining notes are on the crystal's structure and ground state.", "Without a U, the gap in r²SCAN of a compound with moments on an open d shell can be several times too narrow.", "The ground state leaves out spin–orbit coupling, which is strong on Rh, and can change or remove the moments, and with them the order and any gap."]}, "run_times": {"this_property": ["HSE06 single point with band energies, 3 runs (38 atoms, 18 k-points, bands at 7 k-points, spin-polarised): 91 to 96 s each on 32 vCPUs (AMD EPYC), summing to 4.7 min.", "PBEsol+U single point, 5 runs (38 atoms, 4 k-points, spin-polarised): 14 to 36 s each on 4 vCPUs (AMD EPYC), summing to 2.1 min.", "PBEsol+U search for the lowest filling of the orbitals (38 atoms, 4 k-points, spin-polarised, light settings): 4.7 min on 4 vCPUs (AMD EPYC).", "r²SCAN single point with independent-particle optics (38 atoms, 192 k-points, 421 bands, k·p interpolation between the k-points, spin-polarised): 13 min on 16 vCPUs (AMD EPYC).", "r²SCAN single point with independent-particle optics (38 atoms, 192 k-points, 1 k-point for the optics, 184 empty bands, spin-polarised): 10 min on 16 vCPUs (AMD EPYC).", "Together these used 9.2 vCPU-hours."]}}